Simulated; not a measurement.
{"material": "amorphous Hf₅₄Si₄₆ oxynitride with 50% N", "nominal_atomic_percent": {"Hf": 20.77, "N": 30.77, "O": 30.77, "Si": 17.69}, "how_its_cells_were_made": "The learned potential PET-MAD-S 1.6 cooled 6 melts of about 100 atoms (starting temperature 4200 to 4400 K) at 93 to 98 K/ps, with its pressure corrected to DFT's, to 45% of their starting temperature, and then to 300 K in a few ps. VASP, in r²SCAN+rVV10 without spin, then relaxed each glass's atoms and volume at 0 K. Springs kept the hot anions from pairing. So fast a quench leaves more disorder than a real glass has, and the composition may really crystallise or unmix.", "cell": "Number 6 of 6. One cell's values scatter about the glass's.", "atoms_in_the_cell": {"Hf": 20, "N": 30, "O": 29, "Si": 17}, "structure": {"method": "A learned potential's quench, last relaxed in r²SCAN+rVV10 by our DFT code.", "cubic_cell_side_angstrom": 10.54, "positions_angstrom": {"Hf": [[5.97, 1.04, 2.23], [3.75, 9.19, 3.17], [6.78, 2.4, 9.4], [2.98, 6.21, 1.69], [8.49, 4.0, 4.37], [0.67, 3.59, 2.62], [0.57, 9.21, 4.5], [1.5, 4.14, 5.87], [1.12, 5.1, 10.1], [1.6, 7.68, 7.11], [7.54, 8.72, 7.88], [3.4, 1.59, 4.22], [6.21, 0.86, 5.42], [5.06, 4.05, 3.08], [5.38, 8.77, 0.33], [1.19, 8.57, 10.49], [9.46, 6.19, 7.04], [8.46, 7.23, 1.67], [9.79, 2.16, 0.18], [4.81, 3.51, 6.96]], "N": [[7.92, 5.86, 0.12], [2.81, 3.43, 7.32], [1.81, 7.22, 3.49], [10.53, 1.12, 7.19], [7.58, 6.2, 7.95], [5.63, 7.12, 9.56], [3.64, 7.63, 7.56], [5.54, 1.71, 7.79], [2.75, 0.8, 8.18], [6.31, 7.88, 6.39], [0.06, 4.86, 4.16], [3.76, 5.42, 3.62], [4.94, 2.61, 5.14], [3.54, 2.82, 10.09], [4.86, 0.13, 4.1], [7.41, 0.59, 3.68], [2.22, 4.24, 1.42], [3.94, 8.03, 4.9], [2.14, 10.49, 3.67], [0.88, 2.83, 9.22], [1.41, 1.78, 1.49], [8.05, 5.58, 5.5], [10.16, 4.16, 0.85], [1.15, 6.71, 0.7], [4.08, 2.33, 2.39], [5.85, 4.31, 9.19], [8.79, 2.47, 8.91], [0.14, 7.27, 5.6], [3.29, 5.58, 9.73], [1.53, 9.57, 6.18]], "O": [[8.4, 2.28, 5.73], [8.47, 0.56, 1.32], [5.44, 5.27, 6.32], [8.36, 5.22, 2.52], [9.58, 2.29, 3.04], [6.06, 1.38, 0.29], [2.03, 9.63, 1.33], [0.64, 6.2, 8.32], [1.75, 2.83, 4.4], [7.71, 9.68, 9.69], [6.86, 3.36, 3.42], [7.86, 3.1, 0.72], [5.05, 9.92, 9.21], [1.12, 9.18, 8.56], [4.8, 10.01, 6.67], [9.31, 8.14, 7.62], [4.36, 7.68, 1.86], [7.01, 8.45, 1.53], [9.69, 0.15, 4.81], [10.28, 0.17, 10.2], [10.32, 3.95, 6.96], [9.6, 8.51, 0.56], [3.24, 8.17, 10.13], [4.73, 10.17, 1.61], [7.86, 10.48, 6.72], [4.88, 4.74, 1.16], [2.4, 5.92, 5.89], [10.34, 10.3, 2.61], [9.73, 7.53, 3.24]], "Si": [[8.49, 4.55, 1.02], [1.33, 10.53, 7.55], [3.96, 7.06, 9.12], [0.25, 6.56, 4.04], [10.21, 2.63, 8.02], [1.34, 0.26, 2.2], [2.49, 2.45, 8.72], [6.77, 5.85, 9.4], [6.74, 6.21, 6.42], [4.48, 0.35, 8.08], [8.93, 9.96, 0.18], [8.99, 0.72, 3.13], [4.68, 8.32, 6.39], [2.88, 2.67, 1.15], [9.13, 0.87, 6.18], [3.09, 6.62, 4.55], [4.41, 4.36, 10.15]]}}, "density": {"method": "The volume that VASP's r²SCAN+rVV10 gave after the learned potential's quench.", "known_error": "It was 4% from the measured density (root mean square) in 45 oxide glasses and dense films.", "g_per_cm3": 6.99}, "thermal_conductivity": {"method": "Calculated by the harmonic theory of Allen and Feldman, in r²SCAN+rVV10 without spin, by our plane-wave PAW DFT code. That relaxed the cell's atoms again at its volume, to 0.003 eV/Å, and found its force constants by perturbation theory, at 500 eV and Γ. They were interpolated to 4×4×4 wavevectors, with the long-ranged forces of the Born charges. A mode's diffusivity sums its couplings to the others by the heat flux, and we gave that sum's delta function a Gaussian's standard deviation of 1.5 meV, which is four spacings of the lower half of the modes. The modes have Bose–Einstein statistics, and the structure is frozen at every temperature. Anharmonicity, the long free paths of sound waves, any electrons' heat and a film's interfaces are left out.", "known_error": "It usually reads low, and it failed its check on films. For about 55 bulk oxide glasses at room temperature, it gave a median 0.8 of the measured value, and 0.65 to 1.1 for eight in ten. About a quarter of those were measured as diffusivities, which we multiplied by our own heat capacities. For 19 oxide and nitride films the median was 0.8 too, but that range was 0.5 to 1.6, and it predicted the changes between one laboratory's films no better than assuming none. In–Zn and In–Ga–Zn oxides read 0.45 to 0.75, and no oxide of Hf or Zr could be checked. Other temperatures are nearly unchecked, and the cold values can be much lower still, as Si₃N₄'s was at 100 K.", "at_300_k_w_per_m_k": 0.698, "along_x_y_and_z_at_300_k_w_per_m_k": [0.679, 0.703, 0.714], "by_temperature_w_per_m_k": {"100 K": 0.315, "150 K": 0.447, "200 K": 0.553, "250 K": 0.635, "300 K": 0.698, "400 K": 0.784, "500 K": 0.836, "600 K": 0.869}}, "dielectric_response": {"method": "Perturbation theory in r²SCAN+rVV10 by our DFT code, on a shifted 2×2×2 mesh, with the ions' part from the harmonic modes at Γ. One soft mode can dominate that part in a cell.", "known_error": "These weren't themselves checked against measurements. In 356 oxide cells both constants were a median 2% above those of a method in VASP, whose static constant erred by about 25% against measured oxides. That one was 1.6 to 1.8 times too high for five of nine films with much La or Zr, and only 0.4 to 0.6 of the four highest measured constants, those of Nb₂O₅, SrTa₂O₆, LaLuO₃ and a bismuth borate.", "electronic_dielectric_constant": 4.66, "static_dielectric_constant": 18.4, "mean_born_charges_e": {"Hf": 4.7, "N": -2.79, "O": -2.39, "Si": 3.46}}, "run_times": ["r²SCAN+rVV10 relaxation, perturbation theory with a field and Allen–Feldman sums in our DFT code (96 atoms): 507 s on 16 vCPUs (AMD EPYC)."]}